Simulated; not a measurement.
{"formula": "Pb2NiUS5", "space_group": "Cmc2_1", "property": "electric field gradients and quadrupole couplings", "method": {"name": "r²SCAN", "program": "our DFT code", "known_error": "In our tests on 74 crystals, none a known magnet or with a U, 83 quadrupole couplings lay typically 10% from the measured ones, but small ones can be far off, and in four salts with nearly degenerate d orbitals Fe's Mössbauer splittings were mostly 1.6 to 3 times too large."}, "notes": ["The gradients are for atoms at rest. Vzz is the tensor's principal value of largest size. A coupling is the size of eQVzz/h, for the isotope's tabulated quadrupole moment Q (Stone, IAEA, INDC(NDS)-0833, 2021). A site's number counts its element's sites in the structure's order.", "Spin–orbit coupling is left out, which can move the gradients at and beside Pb and U. In our tests it moved some heavy elements' by next to nothing, and Bi's in Bi₂Se₃ by over half.", "The gradient at Ni is less sure than the known error says. In our repeats of gradients over 0.3 × 10²¹ V/m² that passed our other checks, our DFT code's and VASP's sizes differed by over a quarter at 17 of 48 sites of Ni and 12 of 44 of Ir, against 4% of all others.", "We haven't compared a gradient at Pb1 and Pb2 with measurement, so the known error doesn't cover it.", "The gradients are those of the magnetic state, whose order, uneven filling of the orbitals or slight distortion can give a site a gradient or an asymmetry that the structure's symmetry forbids. Where it makes a site's atoms differ, the largest is given. An NQR line leaves out the hyperfine field of that order, which would split it.", "The remaining notes are on the crystal's structure and ground state.", "A partly filled 5f shell has several states in r²SCAN, and a calculation can end in one that is up to 0.1 eV per atom above the lowest, with another gap and another ranking of the magnetic orders.", "The ground state's moments on uranium are the spins alone, without the orbital moments that spin–orbit coupling brings. The real moments on uranium, and their order, may be quite different, or they may vanish.", "r²SCAN puts the filled 5f levels of uranium too high and the empty ones too low, which can close a gap, and then makes its magnetic order unreliable.", "Without a U, r²SCAN can turn an insulating sulfide or selenide with moments into a metal, as r²SCAN did GaV₄S₈ in our tests, though most such metals had no gap in HSE06 either.", "r²SCAN can give a metal moments that are too large, or that the real one lacks, and can choose the wrong order."], "caution": "Some of these results are doubtful; see the notes after them.", "structure": {"cell": {"a": 4.031, "b": 17.033, "c": 12.351}, "sites": [["Pb", "4a", 0, 0.0986, 0], ["Pb", "4a", 0, 0.113, 0.3419], ["Ni", "4a", 0, 0.4377, 0.2239], ["U", "4a", 0, 0.1983, 0.6451], ["S", "4a", 0, 0.0419, 0.6424], ["S", "4a", 0, 0.2937, 0.0022], ["S", "4a", 0, 0.3103, 0.2861], ["S", "4a", 0, 0.3542, 0.6611], ["S", "4a", 0, 0.5013, 0.8871]], "relaxed_in": "r²SCAN", "starting_structure": "a calculated one from the Alexandria database"}, "values": {"sites": {"Pb1": {"Vzz_1e21_V_per_m2": 13.3, "asymmetry": 0.02}, "Pb2": {"Vzz_1e21_V_per_m2": 22.9, "asymmetry": 0.2}, "Ni": {"Vzz_1e21_V_per_m2": -6.88, "asymmetry": 0.95, "isotope": "61Ni", "quadrupole_coupling_size_MHz": 26.9, "highest_NQR_line_MHz": 15.4}, "U": {"Vzz_1e21_V_per_m2": null}, "S1": {"Vzz_1e21_V_per_m2": -3.61, "asymmetry": 0.11, "Vzz_axis": "at 86° to its shortest bond (to Ni)", "isotope": "33S", "quadrupole_coupling_size_MHz": 6.05, "highest_NQR_line_MHz": 3.03}, "S2": {"Vzz_1e21_V_per_m2": 1.54, "asymmetry": 0.85, "Vzz_axis": "at 78° to its shortest bond (to U)", "isotope": "33S", "quadrupole_coupling_size_MHz": 2.59, "highest_NQR_line_MHz": 1.44}, "S3": {"Vzz_1e21_V_per_m2": 5.0, "asymmetry": 0.15, "Vzz_axis": "towards a neighbouring Ni", "isotope": "33S", "quadrupole_coupling_size_MHz": 8.4, "highest_NQR_line_MHz": 4.22}, "S4": {"Vzz_1e21_V_per_m2": -4.45, "asymmetry": 0.28, "Vzz_axis": "towards a neighbouring U", "isotope": "33S", "quadrupole_coupling_size_MHz": 7.47, "highest_NQR_line_MHz": 3.79}, "S5": {"Vzz_1e21_V_per_m2": -1.04, "asymmetry": 0.23, "Vzz_axis": "towards a neighbouring Ni", "isotope": "33S", "quadrupole_coupling_size_MHz": 1.75, "highest_NQR_line_MHz": 0.883}}}, "ground_state": {"method": "r²SCAN", "program": "our DFT code", "energy_above_hull_meV_per_atom": 46, "magnetic_order": "ferrimagnetic", "kind_of_order_is_decided_in_this_method": false}, "notes_on_the_results": {"notes": ["In 10²¹ V/m², Vzz comes out as −15.1 (asymmetry 0.76) at U. That isn't given as a value, since the f shell may be partly filled, and this calculation can't be relied on for which of its orbitals are filled.", "By Löwdin's projections, S1's p orbital along the axis of Vzz holds 1.58 electrons, and the two across it 1.56 each on average; S3's p orbital along the axis of Vzz holds 1.50 electrons, and the two across it 1.53 each on average; S4's p orbital along the axis of Vzz holds 1.58 electrons, and the two across it 1.52 each on average. These counts move charge from anions to cations, so they compare only between sites with like neighbours, and to about 0.03 electron. In our tests an imbalance of under 0.2 electron followed the gradient poorly.", "At Pb1, Pb2 and Ni, a coarser mesh of k-points may change the gradient by up to a quarter, or by 0.04 × 10²¹ V/m² where it is small.", "Where the asymmetry is near 1, Vzz's sign and axis say little.", "The remaining notes are on the crystal's structure and ground state.", "The magnetic order is undecided, since the lowest states are too close to rank with confidence."]}, "run_times": {"this_property": ["Our DFT code, r²SCAN single point with electric field gradients (18 atoms, 540 k-points, spin-polarised): 8.8 min on 32 vCPUs (Intel Xeon).", "Our DFT code, r²SCAN single point with electric field gradients (18 atoms, 192 k-points, spin-polarised): 44 min on 16 vCPUs (Intel Xeon).", "Our DFT code, r²SCAN single point (18 atoms, 192 k-points, spin-polarised): 13 min on 16 vCPUs (Intel Xeon).", "Together these used 20 vCPU-hours."]}}